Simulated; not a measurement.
{"material": "amorphous In₇₇Sn₁₈Zr₅ oxide", "nominal_atomic_percent": {"In": 29.45, "O": 61.76, "Sn": 6.88, "Zr": 1.91}, "how_its_cells_were_made": "The learned potential PET-MAD-S 1.6 cooled 6 melts of about 102 atoms (starting temperature 3200 to 3700 K) at 70 to 240 K/ps, with its pressure corrected to DFT's, to 45% of their starting temperature, and then to 300 K in a few ps. VASP, in r²SCAN+rVV10 without spin, then relaxed each glass's atoms and volume at 0 K. Springs kept the hot anions from pairing. So fast a quench leaves more disorder than a real glass has, and the composition may really crystallise or unmix.", "cell": "Number 1 of 6. One cell's values scatter about the glass's.", "atoms_in_the_cell": {"In": 30, "O": 63, "Sn": 7, "Zr": 2}, "structure": {"method": "A learned potential's quench, last relaxed in r²SCAN+rVV10 by our DFT code.", "cubic_cell_side_angstrom": 11.097, "positions_angstrom": {"In": [[0.42, 2.04, 4.52], [1.69, 1.05, 1.63], [3.66, 6.1, 7.9], [9.78, 7.23, 1.91], [5.89, 7.9, 5.3], [4.07, 6.44, 2.83], [10.39, 3.91, 1.38], [6.66, 8.37, 1.74], [6.47, 3.31, 10.07], [8.32, 0.89, 1.1], [5.05, 2.52, 2.03], [8.44, 2.31, 4.16], [9.08, 7.95, 7.51], [6.11, 4.12, 4.97], [2.97, 3.23, 10.57], [10.69, 9.53, 10.63], [8.86, 6.11, 4.66], [8.67, 3.19, 7.33], [0.61, 9.53, 3.3], [4.13, 10.06, 2.86], [2.6, 0.38, 8.16], [3.03, 8.89, 0.04], [10.72, 11.08, 6.73], [5.52, 8.86, 8.75], [2.78, 9.03, 6.16], [8.54, 6.26, 10.12], [5.03, 0.38, 10.68], [6.71, 5.82, 7.6], [8.43, 9.99, 4.4], [4.42, 5.99, 10.88]], "O": [[0.48, 0.45, 3.17], [4.7, 8.61, 6.89], [0.63, 5.36, 8.17], [9.03, 5.29, 2.4], [10.57, 5.74, 0.19], [8.15, 8.28, 3.23], [7.23, 7.58, 8.77], [10.26, 6.79, 6.26], [6.51, 10.01, 5.14], [3.12, 4.02, 7.66], [8.46, 5.06, 8.41], [10.33, 0.26, 8.85], [4.43, 0.84, 7.09], [6.46, 1.64, 0.46], [0.68, 0.21, 11.05], [10.73, 8.99, 1.57], [1.41, 10.05, 7.34], [8.73, 10.48, 10.81], [8.36, 4.17, 5.42], [8.18, 7.53, 0.6], [9.65, 1.7, 5.87], [2.38, 9.99, 1.81], [10.72, 6.72, 3.71], [8.74, 10.01, 7.32], [6.4, 3.69, 7.19], [3.6, 10.36, 9.65], [5.34, 5.17, 9.13], [3.56, 1.51, 0.77], [5.77, 6.43, 1.4], [1.12, 4.25, 5.51], [4.69, 2.28, 9.4], [2.1, 2.56, 3.27], [7.77, 1.97, 8.83], [3.62, 10.47, 4.87], [5.11, 5.94, 6.18], [10.06, 7.67, 9.37], [6.77, 5.85, 3.87], [3.17, 7.09, 1.12], [1.22, 1.62, 6.46], [6.96, 3.23, 2.78], [4.1, 7.6, 9.55], [10.19, 2.97, 3.22], [1.27, 8.27, 10.25], [5.03, 8.21, 3.42], [6.36, 10.62, 9.24], [6.69, 1.9, 5.31], [2.55, 5.85, 4.08], [7.61, 4.62, 0.08], [1.71, 8.32, 4.52], [10.36, 9.84, 5.04], [4.27, 2.96, 5.44], [7.66, 7.21, 6.09], [4.54, 4.32, 3.22], [1.83, 2.1, 9.09], [10.5, 2.97, 8.49], [5.2, 9.67, 0.94], [2.51, 5.31, 10.07], [8.32, 0.48, 3.07], [5.06, 0.8, 3.19], [4.74, 3.97, 0.45], [9.52, 2.33, 0.23], [2.23, 7.09, 6.83], [1.01, 2.95, 0.44]], "Sn": [[0.73, 6.41, 9.82], [7.11, 5.06, 1.99], [11.03, 1.8, 10.06], [5.27, 0.52, 5.2], [4.68, 2.8, 7.46], [8.25, 0.03, 8.93], [2.89, 3.93, 4.39]], "Zr": [[0.92, 6.54, 5.31], [1.1, 3.55, 7.5]]}}, "density": {"method": "The volume that VASP's r²SCAN+rVV10 gave after the learned potential's quench.", "known_error": "It was 4% from the measured density (root mean square) in 45 oxide glasses and dense films.", "g_per_cm3": 6.64}, "thermal_conductivity": {"method": "Calculated by the harmonic theory of Allen and Feldman, in r²SCAN+rVV10 without spin, by our plane-wave PAW DFT code. That relaxed the cell's atoms again at its volume, to 0.003 eV/Å, and found its force constants by perturbation theory, at 500 eV and Γ. They were interpolated to 4×4×4 wavevectors, with the long-ranged forces of the Born charges. A mode's diffusivity sums its couplings to the others by the heat flux, and we gave that sum's delta function a Gaussian's standard deviation of 0.95 meV, which is four spacings of the lower half of the modes. The modes have Bose–Einstein statistics, and the structure is frozen at every temperature. Anharmonicity, the long free paths of sound waves, any electrons' heat and a film's interfaces are left out.", "known_error": "It usually reads low, and it failed its check on films. For about 55 bulk oxide glasses at room temperature, it gave a median 0.8 of the measured value, and 0.65 to 1.1 for eight in ten. About a quarter of those were measured as diffusivities, which we multiplied by our own heat capacities. For 19 oxide and nitride films the median was 0.8 too, but that range was 0.5 to 1.6, and it predicted the changes between one laboratory's films no better than assuming none. In–Zn and In–Ga–Zn oxides read 0.45 to 0.75, and no oxide of Hf or Zr could be checked. Other temperatures are nearly unchecked, and the cold values can be much lower still, as Si₃N₄'s was at 100 K.", "at_300_k_w_per_m_k": 0.79, "along_x_y_and_z_at_300_k_w_per_m_k": [0.799, 0.769, 0.801], "by_temperature_w_per_m_k": {"100 K": 0.457, "150 K": 0.592, "200 K": 0.683, "250 K": 0.746, "300 K": 0.79, "400 K": 0.842, "500 K": 0.87, "600 K": 0.887}}, "dielectric_response": {"method": "Perturbation theory in r²SCAN+rVV10 by our DFT code, on a shifted 2×2×2 mesh, with the ions' part from the harmonic modes at Γ. One soft mode can dominate that part in a cell.", "known_error": "These weren't themselves checked against measurements. In 356 oxide cells both constants were a median 2% above those of a method in VASP, whose static constant erred by about 25% against measured oxides. That one was 1.6 to 1.8 times too high for five of nine films with much La or Zr, and only 0.4 to 0.6 of the four highest measured constants, those of Nb₂O₅, SrTa₂O₆, LaLuO₃ and a bismuth borate.", "electronic_dielectric_constant": 4.45, "static_dielectric_constant": 17.9, "mean_born_charges_e": {"In": 3.3, "O": -2.17, "Sn": 3.9, "Zr": 5.18}}, "notes_on_the_results": {"remarks": ["1 of the 6 melts showed Bragg peaks at first, and ended amorphous only when cooled again, faster."]}, "run_times": ["r²SCAN+rVV10 relaxation, perturbation theory with a field and Allen–Feldman sums in our DFT code (102 atoms): 688 s on 16 vCPUs (AMD EPYC)."]}